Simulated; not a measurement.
{"formula": "LaAuSnS", "space_group": "R-3m", "property": "relaxed structure and formation energy", "method": {"name": "r²SCAN+rVV10", "program": "dft"}, "notes": ["A learned potential took the relaxation's first steps, and DFT finished it. No distortion of lower symmetry was looked for, except any that an order of spins or orbitals brings, so the crystal may be unstable against one.", "The values with spin–orbit coupling rest on a further run, with no atom moved. All the others leave it out.", "The hull is built from a list of measured and predicted phases of these elements, in the same method. Most of those were relaxed by a learned potential and then loosely by DFT, which in a few left the potential's cell as it was.", "In our tests the cohesive energies of 22 transition metals missed by 0.4 eV per atom on average, and a compound carries its elements' errors in proportion.", "The states at the Fermi level are averaged over about 0.1 eV.", "Our list of phases has no other structure of this formula, so none was compared."], "structure": {"cell": {"a": 4.611, "c": 34.774}, "sites": [["La", "6c", 0, 0, 0.1118], ["Au", "6c", 0, 0, 0.3814], ["Sn", "6c", 0, 0, 0.2995], ["S", "6c", 0, 0, 0.1966]], "relaxed_in": "r²SCAN+rVV10", "before_relaxation": {"source": "a calculated one from the Alexandria database", "space_group": "R-3m", "cell": {"a": 4.666, "c": 34.951}, "sites": [["La", "6c", 0, 0, 0.113], ["Au", "6c", 0, 0, 0.3829], ["Sn", "6c", 0, 0, 0.2995], ["S", "6c", 0, 0, 0.1969]]}}, "values": {"formation_energy_eV_per_atom": -1.24, "energy_above_hull_meV_per_atom": 124, "cohesive_energy_eV_per_atom": 4.89, "band_gap_eV": 0.0, "states_at_fermi_level_per_eV_per_atom": 0.25, "unenhanced_sommerfeld_coefficient_mJ_per_K2_per_mol_of_atoms": 0.58, "density_g_per_cm3": 7.57, "volume_Å3_per_atom": 26.68, "magnetic_order": "none", "formation_energy_with_spin_orbit_eV_per_atom": -1.247, "band_gap_with_spin_orbit_eV": 0.0, "states_at_fermi_level_with_spin_orbit_per_eV_per_atom": 0.3, "dimensions_of_bonding": 3, "is_polar": false, "nearest_neighbours_Å": {"Au–Sn": 2.71, "La–S": 2.8}, "neighbours": {"La": "4 S (3 at 2.80 and 1 at 2.95 Å) and 3 Au at 3.46 Å [LaS₄, all to one side, with angles of 72 and 111°]", "Au": "4 Sn (3 at 2.71 and 1 at 2.85 Å) and 3 La at 3.46 Å", "Sn": "4 Au (3 at 2.71 and 1 at 2.85 Å)", "S": "4 La (3 at 2.80 and 1 at 2.95 Å) [SLa₄ tetrahedron]"}, "shortest_distances_of_other_pairs_Å": {"Sn–Sn": 3.55, "La–Sn": 3.8}, "lowest_mixture_of_other_formulas": [{"formula": "La2S3", "space_group": "Pnma", "share_of_atoms": 0.417, "formation_energy_eV_per_atom": -2.538, "structure_is_from": "the Materials Project"}, {"formula": "LaAu2Sn2", "space_group": "P2_1/m", "share_of_atoms": 0.417, "formation_energy_eV_per_atom": -0.681, "structure_is_from": "our own calculations"}, {"formula": "AuSn", "space_group": "P6_3/mmc", "share_of_atoms": 0.167, "formation_energy_eV_per_atom": -0.135, "structure_is_from": "the Materials Project"}], "energy_above_that_mixture_meV_per_atom": 124}, "notes_on_the_results": {"notes": ["Through its 4 S, La shares edges with 3 La, and corners with 6 La (La–S–La 111°). That count leaves out Au and Sn.", "The formation energy is relative to double hcp La, fcc Au, grey Sn and orthorhombic S₈.", "No lower state came from starting with parallel spins. The first, coarse run had moments, which died in the relaxation.", "Its electrons could fill whole bands, but these overlap the next by at least 1.76 eV."], "on_the_method": {"known_error": "On compounds with a large volume per atom in our tests, it missed measured formation enthalpies by 0.06 eV per atom and volumes by 1.7% on average. Its competing phases and elements may have used any of our builds. Put on one zero, their energies agreed within 0.13 meV per atom in nine of ten, but about one magnetic run in fifty ended in another state."}}, "run_times": {"relaxation_and_ground_state": ["The learned potential PET-MAD, first guess at the structure, which DFT may not use (8 atoms): 17 s on 4 vCPUs (AMD EPYC).", "r²SCAN+rVV10 single point, 5 runs (8 atoms): from 15 s (49 k-points, spin-polarised) to 24 s (512 k-points) on 4 vCPUs (Intel Xeon), summing to 89 s.", "r²SCAN+rVV10 relaxation, 2 runs (8 atoms): 11 s (512 k-points, 5 steps) and 14 s (242 k-points, spin-polarised, 7 steps) on 16 vCPUs (AMD EPYC).", "r²SCAN+rVV10 single point with band energies (8 atoms, 338 k-points, bands at 126 k-points): 7 s on 16 vCPUs (AMD EPYC).", "r²SCAN+rVV10 single point with density of states (8 atoms, 100 k-points, 800-point k-mesh for the density of states): 7 s on 16 vCPUs (AMD EPYC).", "r²SCAN+rVV10+SOC single point with density of states (8 atoms, 100 k-points, 800-point k-mesh for the density of states): 12 s on 16 vCPUs (AMD EPYC).", "Together these used 21 vCPU-minutes."]}}